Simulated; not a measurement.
{"formula": "Ba2NdSbO6", "space_group": "Fm-3m", "property": "electronic permittivity and Born charges", "method": {"name": "HSE06 perturbation theory, with the ions held, on the structure from r²SCAN", "program": "our DFT code", "known_error": "In our tests of HSE06 on 19 crystals without moments, the electronic permittivity was typically 2% from the measured one, and at worst 35% too low, but no tested crystal had 4f in the core."}, "notes": ["The indices and the reflectance, at normal incidence, hold well below the gap and above the vibrations, and the polarisability is by Clausius and Mossotti's relation.", "Tensors have x along a and y in the plane of a and b, and a Born tensor is that of the atom at its site's listed position, with a row for each direction of the field.", "The values leave out spin–orbit coupling.", "The remaining notes are on the crystal's structure and ground state.", "Nd is calculated as trivalent, with its 4f electrons held in the core, so their moment and levels are left out. Its PAW file is pslibrary's, regenerated with an added f projector that was set by agreement with VASP.", "The gap in r²SCAN is usually too narrow, but the 4f levels that are left out, above all Pr's and Tb's, can really lie inside a wide gap, and make the real one narrower still.", "The ground state's values with spin–orbit coupling are our DFT code's without it, plus the changes that VASP finds in r²SCAN, since our DFT code can't add it with our PAW files that hold 4f electrons in the core."], "caution": "Some of these results are doubtful; see the notes after them.", "structure": {"cell": {"a": 8.6}, "sites": [["Ba", "8c", 0.25, 0.25, 0.25], ["Nd", "4a", 0, 0, 0], ["Sb", "4b", 0.5, 0.5, 0.5], ["O", "24e", 0.2688, 0, 0]], "relaxed_in": "r²SCAN", "starting_structure": "a calculated one from the Materials Project"}, "values": {"electronic_permittivity": 3.83, "refractive_index": 1.96, "principal_refractive_indices": [1.958, 1.958, 1.958], "birefringence": 0.0, "reflectance_below_the_gap": 0.105, "electronic_polarisability_Å3_per_formula_unit": 18.4, "electronic_permittivity_tensor": [[3.83, 0, 0], [0, 3.83, 0], [0, 0, 3.83]], "born_charges_e": [{"site": "Ba", "mean": 2.72}, {"site": "Nd", "mean": 4.34}, {"site": "Sb", "mean": 5.03}, {"site": "O", "mean": -2.47, "tensor": [[-3.48, 0, 0], [0, -1.96, 0], [0, 0, -1.96]]}]}, "ground_state": {"method": "r²SCAN", "program": "our DFT code", "energy_above_hull_meV_per_atom": 5, "magnetic_order_without_4f_moments": "none"}, "notes_on_the_results": {"notes": ["The structure's stability wasn't tested in HSE06. In r²SCAN a vibration at Γ is imaginary, at 96i cm⁻¹.", "The remaining notes are on the crystal's structure and ground state.", "The crystal lies 5 meV per atom above another structure of this formula, one from the Materials Project in space group R-3."]}, "run_times": {"this_property": ["Our DFT code, HSE06 single point (10 atoms, 16 k-points): 16 s on 16 vCPUs (Intel Xeon).", "Our DFT code, HSE06 DFPT permittivity and Born charges with their ground state (10 atoms, 16 k-points, 32-point k-mesh for the field's response in a reduced basis, 384-point k-mesh for the sum of the electric susceptibility, 2×2×2 k-mesh for the exact exchange in that response): 7.1 min on 16 vCPUs (Intel Xeon).", "Together these used 2.0 vCPU-hours."]}}